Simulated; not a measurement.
{"formula": "Rb4CuAuP2", "space_group": "C2/m", "property": "refractive index and optical absorption", "method": {"name": "r²SCAN+rVV10 by independent particles, moved to HSE06's gap, without excitons, local fields, phonons or spin–orbit coupling", "program": "dft", "known_error": "In our tests on 54 crystals with direct gaps over 1.2 eV, it missed the refractive index measured below the gap by 3% on average, while Abbe numbers were about a quarter too high, and absorption near the edge was often only half the measured."}, "notes": ["If p, d or f levels of Au form a band edge, spin–orbit coupling mixes them, which can brighten a weak or forbidden transition, though not one that parity forbids, and can shrink the spread between polarisations.", "The onsets share the error of HSE06's gap. In our tests on 80 compounds of Cu or Ag, HSE06 missed the measured gap by 0.35 eV on average, and was usually too narrow.", "The remaining notes are on the crystal's structure and ground state.", "The gap in r²SCAN+rVV10 is typically 20 to 30% too narrow, by our tests."], "caution": "Some of these results are doubtful; see the notes after them.", "structure": {"cell": {"a": 7.585, "b": 10.232, "c": 6.008, "beta": 91.18}, "sites": [["Rb", "8j", 0.144, 0.3304, 0.2523], ["Cu", "2a", 0, 0, 0], ["Au", "2c", 0, 0, 0.5], ["P", "4i", 0.2322, 0, 0.2336]], "relaxed_in": "r²SCAN+rVV10", "starting_structure": "a calculated one from the Open Quantum Materials Database"}, "values": {"refractive_index_at_long_wavelengths": 2.49, "electronic_permittivity": 6.2, "refractive_index_at_589_nm": 3.0, "refractive_index_at_589_nm_by_polarisation": {"along b": 2.45, "at 25° from a": 2.98, "at 24° from c": 3.46}, "birefringence_at_long_wavelengths": 0.517, "birefringence_at_589_nm": 1.01, "abbe_number": null, "onset_of_direct_absorption_at_1_per_μm_eV": 2.19, "onset_above_band_gap_eV": 0.53, "onset_of_direct_absorption_at_10_per_μm_eV": 2.47, "direct_absorption_at_589_nm_per_μm": 0.51, "efficiency_of_an_ideal_solar_cell_0.5_μm_thick_by_direct_absorption_percent": 19.2}, "ground_state": {"method": "r²SCAN+rVV10", "program": "dft", "energy_above_hull_meV_per_atom": 0, "magnetic_order": "none"}, "notes_on_the_results": {"notes": ["Every transition is moved up by 0.49 eV, which makes the least direct gap 1.65 eV, as in HSE06. That is also its band gap.", "The transition across r²SCAN+rVV10's least direct gap, at Γ, is weak: its Kane energy 2|p|²/m is 0.28 eV, as a mean over polarisations. The first transition at that point whose mean Kane energy is 1 eV or more lies 0.55 eV higher.", "Direct absorption that is under 1 per μm, but can still matter in a thick piece, begins at the least direct gap of 1.65 eV.", "Some polarisation reaches 1 per μm at 1.69 eV, and at 2.20 eV all of them do, a spread of 0.51 eV. The first polarisation lies along b and the last along a, 90° apart. In between, the strongest absorption falls back to 1.4 per μm, at 2.14 eV.", "Up to 9 eV, the mean ε₂, smoothed by 0.1 eV, has peaks of 6.9 at 2.7 eV, 8.5 at 3.8 eV and 5.4 at 6.0 eV.", "Light of 589 nm lies above the direct gap, so the index there is the real part of a complex one, which we haven't tested and which can change fast with the wavelength. The mean index rises by 0.7727 from 656 to 486 nm, for an Abbe number of 2.6, which doesn't count, since the crystal absorbs at or near those wavelengths.", "Sunlight (AM1.5G) offers 24.0 mA/cm² above the band gap of 1.65 eV, of which a film 500 nm thick on a mirror, with no reflection at its front, absorbs 15.5. With only the radiative loss of a perfect absorber with that gap, a film's efficiency would be 19.2%."]}, "run_times": {"this_property": ["HSE06 single point with band energies (8 atoms, 80 k-points, bands at 3 k-points): 34 s on 16 vCPUs (Intel Xeon).", "r²SCAN+rVV10 single point with independent-particle optics (8 atoms, 72 k-points, 36-point k-mesh for the optics, 84 bands, k·p interpolation between the k-points): 46 s on 4 vCPUs (Intel Xeon).", "r²SCAN+rVV10 single point with independent-particle optics (8 atoms, 72 k-points, 1 k-point for the optics, 14 empty bands): 34 s on 4 vCPUs (Intel Xeon).", "Together these used 14 vCPU-minutes."]}}